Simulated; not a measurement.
{"formula": "La4NiSb", "space_group": "P2_1/m", "property": "magnetic ground state among collinear orders", "method": {"name": "r²SCAN", "program": "dft", "known_error": "On metals with no moment on V to Ni or in an f shell in our tests, it told rightly whether a magnet has a net moment or is an antiferromagnet in 4 of 7, gave moments to 7 of 18 that have no magnetic order, and made weak magnets' moments several times too large. Its competing phases and elements may have used any of our builds. Put on one zero, their energies agreed within 0.13 meV per atom in nine of ten, but about one magnetic run in fifty ended in another state."}, "notes": ["The moments are spins alone, and a site's is that within a sphere whose radius is about 0.4 of its atom's shortest bond.", "A label such as La3 counts that element's sites, in the structure's order.", "The values leave out spin–orbit coupling."], "caution": "Some of these results are doubtful; see the notes after them.", "values": {"magnetic_order": "antiferromagnetic", "kind_of_order_is_decided_in_this_method": true, "net_moment_μB_per_formula_unit": 0.0, "site_moments_μB": {"La3": [0.08, -0.08], "Ni": [0.07, -0.07]}, "list_of_orders": [{"order": "the ground state's order", "energy_meV_per_magnetic_atom": -5.6}, {"order": "parallel spins", "energy_meV_per_magnetic_atom": 0}, {"order": "no moments", "energy_meV_per_magnetic_atom": 19.3}]}, "structure": {"cell": {"a": 6.594, "b": 7.091, "c": 8.266, "beta": 93.88}, "sites": [["La", "2e", 0.0669, 0.25, 0.0766], ["La", "2e", 0.8518, 0.25, 0.6173], ["La", "4f", 0.4021, 0.5013, 0.7884], ["Ni", "2e", 0.6627, 0.25, 0.9367], ["Sb", "2e", 0.2957, 0.25, 0.4475]], "relaxed_in": "r²SCAN", "starting_structure": "a calculated one from the Alexandria database"}, "ground_state": {"method": "r²SCAN", "program": "dft", "energy_above_hull_meV_per_atom": 70}, "notes_on_the_results": {"notes": ["By their coarse meshes of k-points, the list's energies can be several meV off.", "Spins are parallel out to 2.71 Å, and opposed in all of the La3–Ni pairs at 2.93 Å and in none of the La3–La3 pairs at 3.53 Å. The spins form alternating (1 0 −1) layers, 1.8 to 3.5 Å apart. DFT often gives a metal weak moments that the real one lacks, so this one's may not be real.", "This is the lowest state found from ten collinear starts. The list's distances and energies, per magnetic atom, are from rougher runs with fewer k-points, on the structure relaxed from parallel spins. With the two compared states relaxed and with the full k-points, this state lies 10.0 meV per magnetic atom below parallel spins. Most of the moment lies outside the spheres of the atoms that count as magnetic, so these energies aren't couplings between those atoms' spins. The atoms that count as magnetic here are half of the La and all of the Ni."]}}